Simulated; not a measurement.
{"formula": "Ba8PdAu2N", "space_group": "Cmmm", "property": "Mössbauer parameters", "of": {"nucleus": "197Au"}, "method": {"name": "r²SCAN", "program": "dft", "known_error": "Those of linear gold(I) were 11 to 38% too small, and those of square-planar gold(III) up to 1.9 mm/s off, most of all where the measured one is near zero."}, "notes": ["Spin–orbit coupling is left out, which can move the gradients at and beside Au. In our tests it moved some heavy elements' by next to nothing, and Bi's in Bi₂Se₃ by over half.", "The line was fitted to shifts from −1.47 to +2.45 mm/s, so one outside that range may be further off."], "values": {"sites": {"Au": {"isomer_shift_mm_per_s": null, "quadrupole_splitting_mm_per_s": 0.59, "Vzz_1e21_V_per_m2": 5.4, "asymmetry": 0.48, "Vzz_axis": "along c"}}}, "structure": {"cell": {"a": 10.587, "b": 10.724, "c": 9.091}, "sites": [["Ba", "4i", 0, 0.299, 0], ["Ba", "4j", 0, 0.2601, 0.5], ["Ba", "8o", 0.1854, 0, 0.2742], ["Pd", "2a", 0, 0, 0], ["Au", "4l", 0, 0.5, 0.2697], ["N", "2d", 0, 0, 0.5]], "relaxed_in": "r²SCAN", "starting_structure": "a calculated one from the Alexandria database"}, "ground_state": {"method": "r²SCAN", "program": "dft", "energy_above_hull_meV_per_atom": 45, "magnetic_order": "none"}, "notes_on_the_results": {"notes": ["The parameters are for atoms at rest. Velocities are for the γ ray of 77.3 keV. The splitting has the sign of eQVzz, for the ground level's tabulated quadrupole moment Q of +547 mb (Stone, IAEA, INDC(NDS)-0833, 2021).", "At Au the isomer shift comes out as +8.68 mm/s.", "At Au, a coarser mesh of k-points changes the quadrupole splitting by 0.07 mm/s.", "By Löwdin's projections in the DFT code, Au's d orbitals hold 9.71 electrons, and dxy + dx²−y² − (dxz + dyz)/2 − dz² is −0.01, with z along the axis of Vzz. These counts move charge from anions to cations, so they compare only between sites with like neighbours, and to about 0.03 electron. A positive imbalance makes Vzz more positive, but uneven p orbitals, which aren't counted, often outweigh it.", "The isomer shift is against a source in Pt, from the density at the nucleus by a straight line that is fitted to the measured shifts of 12 sites. It misses those by nearly a fifth of their range, so the shift isn't given as a value.", "The remaining notes are on the crystal's structure and ground state.", "The crystal's relaxation began in space group P2/m with 12 atoms in the primitive cell, and ended within 0.03 Å of the higher symmetry of space group Cmmm."]}, "run_times": {"this_property": ["r²SCAN single point with electric field gradients (12 atoms, 360 k-points): 3.6 min on 4 vCPUs (Intel Xeon).", "r²SCAN single point with electric field gradients on a coarser k-mesh as a check (12 atoms, 200 k-points): 2.3 min on 4 vCPUs (Intel Xeon).", "r²SCAN single point (12 atoms, 200 k-points): 28 s on 16 vCPUs (AMD EPYC).", "Together these used 31 vCPU-minutes."]}}